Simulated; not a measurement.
{"formula": "MnRuPdGa", "space_group": "F-43m", "property": "optical response and colour of a metal", "method": {"name": "r²SCAN", "program": "dft", "known_error": "In our tests on 21 metals, its reflectance near 633 nm missed the measured one by 4 percentage points in the median, but by 19 to 28 in copper, TiN and AuAl₂, and in an earlier test by 38 in VN."}, "notes": ["The spectrum is that of independent particles, without local fields or spin–orbit coupling. The free electrons' damping isn't calculated, but taken as 0.1 eV. The transitions between bands are smeared by 0.1 eV, and their lifetimes, which would smooth peaks and dips, are left out.", "A reflectance is a flat surface's at normal incidence, and the colour is that of its mirror reflection in daylight. They and ε are means over polarisations. The film is free-standing and has that mean ε, and the sunlight is AM1.5G. The sphere is far smaller than the wavelength, and a value for a range is a mean over photon energy. The dip is the lowest clear local minimum from 390 to 750 nm, and its place is only rough.", "These are the figures of the magnetic order that is given, and can change much with that order. The plasma energy and colour can be far off if the moments are false. Its magnetic order, with its orbitals, has less symmetry than the structure, and so adds to any difference between polarisations. Domains, or warmth, would average that part out.", "The lowest plasmon is taken as the first energy at which ε₁ rises through zero with an ε₂ under 2, or under 5 if that zero is sharp. The strongest peak of energy loss can lie far higher. Over 8 eV ε₁ often grazes zero, so the plasmon can be many eV wide, and another zero could have counted. Its energy hasn't been tested against measurement.", "The remaining notes are on the crystal's structure and ground state.", "r²SCAN can give a metal moments that are too large, or that the real one lacks, and can choose the wrong order."], "caution": "The crystal's structure or ground state is in some doubt; see the notes after the results.", "values": {"unscreened_plasma_energy_of_free_electrons_eV": 3.37, "lowest_plasmon_eV": 14.03, "interband_onset_eV": null, "reflectance_percent": {"450 nm": 49, "550 nm": 51, "633 nm": 48, "650 nm": 47}, "permittivity_at_633_nm": {"ε1": 8.0, "ε2": 18}, "dip_in_reflectance": {"wavelength_nm": 670, "reflectance_percent": 47}, "interband_ε2": {"0.5 eV": 58, "0.75 eV": 40, "1 eV": 30, "1.25 eV": 27, "1.5 eV": 22, "2 eV": 18, "3 eV": 18, "5 eV": 7.5}, "colour_CIELAB": {"L*": 76, "a*": -4, "b*": 0, "C*": 4}, "sunlight_absorbed_by_an_opaque_piece_percent": 46, "daylight_through_a_10_nm_film_percent": 21, "width_of_hyperbolic_range_eV": null, "absorption_of_a_small_sphere_in_water_um2_per_um3": {"400 to 700 nm": 12, "700 to 1350 nm": 5.6}, "mean_interband_ε2_from_800_to_2500_nm": 34}, "structure": {"cell": {"a": 6.064}, "sites": [["Mn", "4a", 0, 0, 0], ["Ru", "4c", 0.25, 0.25, 0.25], ["Pd", "4d", 0.75, 0.75, 0.75], ["Ga", "4b", 0.5, 0.5, 0.5]], "relaxed_in": "r²SCAN", "starting_structure": "a calculated one from the Alexandria database"}, "ground_state": {"method": "r²SCAN", "program": "dft", "energy_above_hull_meV_per_atom": 43, "magnetic_order": "antiferromagnetic"}, "notes_on_the_results": {"notes": ["The free electrons' plasma energy is 3.37 eV (3.4 at 43° from b, 3.4 at 35° from c and 3.3 at 55° from a). The mean ε₁ first rises through zero at 0.94 eV, but with an ε₂ of 33 that is too damped to count as a plasmon. The lowest zero that is sharp, or has little loss, is the plasmon at 14.03 eV.", "Up to 8 eV, the mean ε₂ of the transitions between bands has a local peak of 22 at 2.3 eV. It is already over 1 at 0.3 eV, the lowest energy that is looked at, so no onset is given. A clear window, in which it stays under 1 just above the plasmon, is looked for only where the plasmon lies under 5 eV.", "The absorption of a small sphere of it in water has no strong, clear peak between 0.5 and 5 eV, but rises to 69 μm² per μm³ by 5 eV. The sphere's plasmon needs ε₁ near −3.5 and a small ε₂.", "From 0.75 eV to 1.42 eV, ε₁ is negative for one polarisation and positive for another, and that is the widest of several such stretches. But to count as hyperbolic it has to be larger in size than ε₂ in both, and no such range is 0.05 eV wide. Within that stretch it comes nearest at 0.84 eV, where ε is −7.2 + 43i at 35° from a and 5.7 + 26i at 55° from a.", "The order of its spins splits polarisations that the structure makes alike, so its contrast between polarisations and any hyperbolic range may owe something to that order, and aren't given as values.", "The remaining notes are on the crystal's structure and ground state.", "In its magnetic order, a distortion shifts atoms by up to 0.01 Å, which is averaged out in the structure that is given."]}, "run_times": {"this_property": ["r²SCAN single point with independent-particle optics (8 atoms, 2,048 k-points, 129 bands, k·p interpolation between the k-points, spin-polarised): 2.3 min on 16 vCPUs (AMD EPYC)."]}}